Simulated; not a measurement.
{"formula": "Y4Mg3Ir", "space_group": "P4/mmm", "property": "optical response and colour of a metal", "method": {"name": "r²SCAN", "program": "dft", "known_error": "In our tests on 21 metals, its reflectance near 633 nm missed the measured one by 4 percentage points in the median, but by 19 to 28 in copper, TiN and AuAl₂, and in an earlier test by 38 in VN."}, "notes": ["The spectrum is that of independent particles, without local fields or spin–orbit coupling. The free electrons' damping isn't calculated, but taken as 0.1 eV. The transitions between bands are smeared by 0.1 eV, and their lifetimes, which would smooth peaks and dips, are left out.", "A reflectance is a flat surface's at normal incidence, and the colour is that of its mirror reflection in daylight. They and ε are means over polarisations. The film is free-standing and has that mean ε, and the sunlight is AM1.5G. The sphere is far smaller than the wavelength, and a value for a range is a mean over photon energy.", "These are the figures of the magnetic order that is given, and can change much with that order. The plasma energy and colour can be far off if the moments are false.", "The lowest plasmon is taken as the first energy at which ε₁ rises through zero with an ε₂ under 2, or under 5 if that zero is sharp. The strongest peak of energy loss can lie far higher. Over 8 eV ε₁ often grazes zero, so the plasmon can be many eV wide, and another zero could have counted. Its energy hasn't been tested against measurement."], "caution": "The crystal's structure or ground state is in some doubt; see the notes after the results.", "structure": {"cell": {"a": 3.595, "c": 15.799}, "sites": [["Y", "2g", 0, 0, 0.1312], ["Y", "2g", 0, 0, 0.3997], ["Mg", "1c", 0.5, 0.5, 0], ["Mg", "2h", 0.5, 0.5, 0.2618], ["Ir", "1d", 0.5, 0.5, 0.5]], "relaxed_in": "r²SCAN", "starting_structure": "a calculated one from the Alexandria database"}, "values": {"unscreened_plasma_energy_of_free_electrons_eV": 3.5, "least_unscreened_plasma_energy_over_polarisations_eV": 3.09, "polarisation_of_plasmon_and_onset": "across c", "lowest_plasmon_eV": 11.74, "interband_onset_eV": null, "reflectance_percent": {"450 nm": 48, "550 nm": 48, "633 nm": 52, "650 nm": 53}, "permittivity_at_633_nm": {"ε1": -2.7, "ε2": 14}, "interband_ε2": {"0.5 eV": 70, "0.75 eV": 31, "1 eV": 24, "1.25 eV": 19, "1.5 eV": 18, "2 eV": 14, "3 eV": 10, "5 eV": 6.5}, "plasmonic_quality_−ε1/ε2_at_633_nm": 0.19, "colour_CIELAB": {"L*": 75, "a*": 3, "b*": 1, "C*": 3}, "sunlight_absorbed_by_an_opaque_piece_percent": 43, "daylight_through_a_10_nm_film_percent": 34, "width_of_hyperbolic_range_eV": 0.0, "absorption_of_a_small_sphere_in_water_um2_per_um3": {"400 to 700 nm": 21, "700 to 1350 nm": 7.5}, "mean_interband_ε2_from_800_to_2500_nm": 28}, "ground_state": {"method": "r²SCAN", "program": "dft", "energy_above_hull_meV_per_atom": 54, "magnetic_order": "ferromagnetic"}, "notes_on_the_results": {"notes": ["The free electrons' plasma energy is 3.50 eV (3.7 across c and 3.1 along c). The plasmon is given for light polarised across c, where the crystal conducts best. That polarisation's ε₁ first rises through zero at 2.20 eV, but with an ε₂ of 10 that is too damped to count as a plasmon. The lowest zero that is sharp, or has little loss, is the plasmon at 11.74 eV.", "For light polarised across c, the ε₂ of the transitions between bands is already over 1 at 0.3 eV, the lowest energy that is looked at, so no onset is given. A clear window, in which it stays under 1 just above the plasmon, is looked for only where the plasmon lies under 5 eV.", "At 633 nm, depending on the polarisation, it reflects 51% across c and 55% along c, a contrast of 4 points.", "The absorption of a small sphere of it in water has no strong, clear peak between 0.5 and 5 eV, but rises to 81 μm² per μm³ by 5 eV. The sphere's plasmon needs ε₁ near −3.5 and a small ε₂.", "From 3.73 eV to 4.42 eV, ε₁ is negative for one polarisation and positive for another, and that is the widest of several such stretches. But to count as hyperbolic it has to be larger in size than ε₂ in both, and no such range is 0.05 eV wide. Within that stretch it comes nearest at 4.28 eV, where ε is −0.80 + 7.4i across c and 1.0 + 8.1i along c.", "The remaining notes are on the crystal's structure and ground state.", "DFT often gives a metal weak moments that the real one lacks, so this one's may not be real."]}, "run_times": {"this_property": ["r²SCAN single point with independent-particle optics (8 atoms, 484 k-points, 242-point k-mesh for the optics, 130 bands, k·p interpolation between the k-points, spin-polarised): 2.2 min on 4 vCPUs (AMD EPYC)."]}}